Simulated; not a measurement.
{"formula": "Ba5In2Ga", "space_group": "Pbam", "property": "orbital make-up of the electronic states", "method": {"name": "r²SCAN, with Löwdin's projections of the states", "program": "our DFT code", "known_error": "In our tests on 61 crystals, our DFT code and VASP agreed within 0.05 eV on a centre and 1 point on a share nine times in ten, but another choice of orbitals often changes a share by 10 to 60% of itself, and typically moves a centre by 0.1 eV, or by 0.3 for an early metal's d and 0.7 for a metal's p."}, "notes": ["Our DFT code projects the states on free atoms' orbitals, made orthogonal by Löwdin's method, and our own script averages over energy, so counts and shares are approximate.", "A shell's centre is the mean energy of the middle 80% of its filled states, over all its element's atoms, and its marks are the means around their 10% and 90% points. Its count includes its share of the bonds, so a formally empty shell has one too.", "Energies are from the Fermi level, and states are counted down to −17 eV. A shell may have gaps between its marks, so its centre is a mean and needn't be a level. Weight in a distant band can pull a mark far out, and the centre too.", "Densities of states are of both spins, and are converged to about 5%, except beside narrow peaks and in dips. Those at the Fermi level are averaged over about 0.1 eV, so beside a steep edge they take in its tail.", "The rest of the states lies in shells that aren't named, such as most elements' outer s, or in no orbital, as between the atoms. Most metals' empty p shells aren't projected on, so their neighbours' counts and shares take in part of that weight.", "The empty d shell of Ba is projected on for the shares, and not for the counts.", "The d shell of Ba is wide enough to take in part of the neighbours' states, so its weight at the Fermi level can be too high.", "These states are calculated without spin–orbit coupling, which would split Ba 5p and In 5p."], "caution": "The crystal's structure or ground state is in some doubt; see the notes after the results.", "structure": {"cell": {"a": 7.719, "b": 14.384, "c": 6.028}, "sites": [["Ba", "2a", 0, 0, 0], ["Ba", "4g", 0.1574, 0.2878, 0], ["Ba", "4h", 0.1529, 0.6043, 0.5], ["In", "4h", 0.1169, 0.8659, 0.5], ["Ga", "2c", 0, 0.5, 0]], "relaxed_in": "r²SCAN", "starting_structure": "a calculated one from the Alexandria database"}, "values": {"filled_shells": {"Ba 5p": {"electrons_per_atom": 6.0, "centre_eV": -14.24, "lower_mark_eV": -14.7, "upper_mark_eV": -14.0}, "In 5s": {"electrons_per_atom": 1.7, "centre_eV": -4.88, "lower_mark_eV": -5.3, "upper_mark_eV": -4.1}, "In 5p": {"electrons_per_atom": 3.0, "centre_eV": -0.81, "lower_mark_eV": -3.1, "upper_mark_eV": -0.2}, "Ga 4s": {"electrons_per_atom": 1.7, "centre_eV": -5.45, "lower_mark_eV": -5.9, "upper_mark_eV": -4.6}, "Ga 4p": {"electrons_per_atom": 3.1, "centre_eV": -0.84, "lower_mark_eV": -3.4, "upper_mark_eV": -0.2}}, "states_at_the_fermi_level_per_eV_per_atom": 0.73, "mean_states_per_eV_per_atom_in_ranges_from_the_fermi_level": {"−1.5 to 0 eV": 0.97, "−0.3 to 0 eV": 0.88, "0 to 0.3 eV": 0.76, "0 to 1.5 eV": 0.88}, "shares_at_the_fermi_level_percent": {"Ba 5d": 47, "In 5p": 30, "Ga 4p": 14, "In 5s": 1, "the rest": 7}, "states_at_the_fermi_level_per_eV_per_atom_of_its_element": {"Ba 5d": 0.55, "In 5s": 0.03, "In 5p": 0.88, "Ga 4s": 0.013, "Ga 4p": 0.85}}, "ground_state": {"method": "r²SCAN", "program": "our DFT code", "energy_above_hull_meV_per_atom": 69, "magnetic_order": "antiferromagnetic", "kind_of_order_is_decided_in_this_method": false}, "notes_on_the_results": {"notes": ["Within 1.5 eV of the Fermi level the density of states, per eV and atom and averaged over about 0.1 eV, is highest (1.64) at the upper end of that range. Within 1.5 eV of the Fermi level it is lowest (0.58) at +0.80 eV.", "The remaining notes are on the crystal's structure and ground state.", "The magnetic order is undecided, since the lowest states are too close to rank with confidence. DFT often gives a metal weak moments that the real one lacks, so this one's may not be real.", "In its magnetic order, a distortion shifts atoms by up to 0.04 Å, which is averaged out in the structure that is given."]}, "run_times": {"this_property": ["Our DFT code, r²SCAN single point with density of states, 2 runs (32 atoms, 90 k-points, 297-point k-mesh for the density of states, spin-polarised): 17 to 21 min each on 32 vCPUs.", "Our DFT code, r²SCAN single point with density of states (32 atoms, 90 k-points, 297-point k-mesh for the density of states, spin-polarised): 20 min on 16 vCPUs (Intel Xeon).", "Together these used 25 vCPU-hours.", "Of these, the runs added for the analysis of the shells (methods run: r²SCAN) used 8.9 vCPU-hours.", "Of these, the runs added for the analysis of the Fermi level (methods run: r²SCAN) used 16 vCPU-hours.", "A calculation may also rest on runs that weren't added for it."]}}